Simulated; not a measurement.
{"formula": "RbIO4", "space_group": "I4_1/a", "property": "point defect", "of": {"defect": "Rb vacancy"}, "method": {"name": "r²SCAN supercell at one k-point, searched from several starting structures in PBEsol, corrected for its size, and set against HSE06's band edges", "program": "VASP 6.6.1, with our DFT code for the band edges and the permittivity, and pydefect 0.10.1 for the correction"}, "notes": ["Charges from +3 to −1 were calculated, in a supercell of 60 atoms whose images lie 11.4 Å apart. There, at one mean-value k-point, away from Γ, VASP relaxed 15 defect structures with PBEsol, and then, with r²SCAN, the best at each charge that the defect held. A relaxation stops, often at its first step in the second functional, once it is predicted to gain under 4 meV more in the first or 8 meV in the second, and that gain is counted. One that runs out of steps may have up to 50 meV left. The size correction (after Kumagai and Oba) uses a static permittivity of 4.9 to 5.6 by axis.", "The remaining notes are on the crystal's structure and ground state.", "The gap in r²SCAN is typically 20 to 30% too narrow, by our tests."], "caution": "Some of these results are doubtful; see the notes after them.", "structure": {"origin_choice": 2, "cell": {"a": 5.954, "c": 12.894}, "sites": [["Rb", "4a", 0, 0.25, 0.125], ["I", "4b", 0, 0.25, 0.625], ["O", "16f", 0.1263, 0.0386, 0.7027]], "relaxed_in": "r²SCAN", "starting_structure": "a measured one from the Crystallography Open Database"}, "values": {"stable_charges": null, "transition_levels": null, "formation_energy_with_fermi_level_at_valence_band_top_eV": null, "formation_energy_with_fermi_level_in_mid_gap_eV": null}, "ground_state": {"method": "r²SCAN", "program": "our DFT code", "energy_above_hull_meV_per_atom": 93, "magnetic_order": "none"}, "notes_on_the_results": {"notes": ["The band edges are HSE06's, by our DFT code, 4.6 eV apart. Aligned by the mean electrostatic potential, HSE06's valence-band top lies 0.85 eV below r²SCAN's, and its conduction-band bottom 0.45 eV above r²SCAN's, whose gap is 3.27 eV with the supercell's settings. These values leave out spin–orbit coupling, which hardly changes the ground state's gap. Unless it is said below, a deep level stays put while those edges move, so its depth changes by that edge's shift.", "The defect's levels aren't settled, since at a charge of +3 the whole cell rearranged. Started from the same rearrangement, the perfect supercell gains nothing that matters in PBEsol, so the rearrangement is the defect's own, and reaches too far for this cell.", "The study goes on without counting those runs of the defect, so none of the numbers below is settled. That leaves no calculated state at a charge of +3, though one there may be stable. It may lie far lower, so any formation energy below may be far too high, and any charge beyond those that were calculated is a guess. As the Fermi level rises through the gap, the defect's charge goes from 0 to −1. (0/−1) lies 1.87 eV above the valence-band top and 2.70 eV below the conduction-band bottom: its hole traps itself on a single O (one with 1 I and 1 Rb neighbours). That comes from the closed shell's own orbital, counted from the band edge, which avoids the self-interaction that spreads such a carrier. This level moves with that edge, so HSE06's shift is no part of its depth. A missing state could only deepen the acceptor level.", "At a charge of −1, its 8 nearest O (at first 2.91 to 2.98 Å away) move about 0.05 Å outwards. At a charge of 0 the defect has the trapped hole. 77% of its orbital is on one O, with 16% on another O nearby. The first O's bond to I, of 1.77 Å, lengthens by 0.10 Å, and its bond to Rb, of 2.91 Å, lengthens by 0.22 Å. The O moves 0.21 Å relative to those neighbours. A bond forms between one I and one O, which close from 3.35 to 2.31 Å.", "Formation energy, not settled: 1.93 eV with the Fermi level in mid-gap (2.34 eV at the valence-band top and −0.36 eV at the conduction-band bottom), with a chemical potential, counted from the element at 0 K, of −3.97 eV for Rb, in equilibrium with I₂ gas at 1000 K and 1 bar and solid RbIO₃ from the Materials Project. By these energies the crystal can't form from I₂ and O₂ at 1000 K and 1 bar (−1.06 eV for I and −1.10 eV for O), so, of the growths that its competing phases allow, the one that needs the least of those gases is taken, whether or not it is the best. Under the conditions that favour it least, it costs 0.75 eV more. Where the energy is below zero, the defect would form until it had moved the Fermi level. These energies put the crystal 88 meV per atom above its competing phases of other formulas, so it is taken as level with them, which narrows the chemical potentials' range or fixes them.", "At a charge of 0 the defect can capture an electron from the conduction-band bottom, which frees 2.70 eV. Its luminescence isn't settled, since its levels aren't, so these numbers are only for information. The atoms then move, by 8.3 amu^½ Å in mass-weighted distance, and give 1.95 eV to phonons, so the emission peaks at 0.75 eV. Of that relaxation, 0.36 eV is the correction for the cell's size, mostly for the ions' polarisation beyond it. The motion and its forces are only those within the cell. By the forces that set off that motion, the phonons' mean energy is 46 meV, and so the Huang–Rhys factor is 42. That makes the band 0.71 eV wide at half its height in the cold, and 0.84 eV at 300 K. The two states' parabolas cross 0.07 eV up, which is the classical barrier to capture without light. Any error in HSE06's gap passes into these energies.", "At a charge of +3, +2 and −1 at least one starting structure didn't settle, or rearranged the whole cell, and is left out. At a charge of +1, r²SCAN's own state would be stable. It is left out, since this method can't put a further hole's energy on the same footing as the trapped first one's, so the defect may well turn positive.", "These further numbers aren't settled. A state at a charge of +1 isn't counted, since this method can't put a further, loosely held hole on the same footing as the trapped first one. A state at a charge of +3 isn't counted, since the whole cell rearranged, and some of the charge is in a band. If they are counted, then by r²SCAN's own states, at +3, +2, +1, 0 and −1, without the trapped one, (+1/0) lies 1.20 eV above the valence-band top, and the uncounted state at a charge of +3 misses being stable by 1.54 eV. A carrier in a wide orbital is counted from its band edge there, and moves with it from r²SCAN to HSE06. The energy of so spread a hole depends on the cell. At its one k-point, the perfect crystal's highest filled level lies 0.02 eV below the valence-band top."], "on_the_method": {"known_error": "This sort of defect wasn't checked systematically, but donors' levels deeper than 0.1 eV were 0.4 eV from measured ones on average, and anion vacancies' 0.6 eV; formation energies were 0.5 eV off for Schottky and Frenkel pairs, nearly all in halides, and a like calculation of neutral oxygen vacancies was 0.8 eV off."}}, "run_times": {"this_property": ["Our DFT code, r²SCAN single point (12 atoms, 36 k-points): 10 s on 4 vCPUs (Intel Xeon).", "Our DFT code, HSE06 single point with band energies (12 atoms, 32 k-points, bands at 1 k-point): 41 s on 16 vCPUs (Intel Xeon).", "Our DFT code, r²SCAN single point with band energies (12 atoms, 75 k-points, bands at 4 k-points): 18 s on 4 vCPUs (Intel Xeon).", "Our DFT code, r²SCAN DFPT Γ-point phonons, permittivity and Born charges with their ground state (12 atoms, 36 k-points, further k-points of its own for the field's response): 31 s on 16 vCPUs (Intel Xeon).", "pydefect, finite-size charge corrections, 22 runs: 2 to 3 s each on 4 vCPUs, summing to 45 s.", "Its runs, timed or not, include those on the perfect crystal, and any on an element, but not those behind its hull of competing phases."]}}